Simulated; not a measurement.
{"material": "amorphous SiO₂/largely crystalline HfO₂ with an oxide layer of 75% Pm and 25% Lu", "family": "dipole layers between amorphous silica and largely crystalline hafnia", "design": {"dopant": "Pm", "codopant": "Lu", "share": 25}, "added_cations_1e14_per_cm2": {"Lu": 1.81, "Pm": 5.44}, "method": "Learned potentials made this structure. NEP89 quenched the two films, and PET-MAD relaxed them, and then, with every mass set to 25 u, melted the middle of the stack at 5000 K, held it at 3200 K for 4.5 ps, cooled it to 1400 K in 9 ps and then to 100 K, and relaxed it. r²SCAN in our DFT code at 500 eV (PAW, Γ point, dipole correction) then relaxed it for up to 12 steps, towards 0.12 eV/Å. Atoms tagged 0 stayed where the potentials put them, and those tagged 2 moved as one body. The undoped stacks' and crystalline oxides' values were calculated beforehand in our DFT code, with the same PAW files. A threshold shift is the vacuum step of a blank, which is the same stack with a layer of HfO₂, less this stack's. The learned potential is poor for open 4f shells, so it melted La in place of Pm, and only the DFT relaxation tells the two apart. There Pm is trivalent, with its 4f electrons held in the core, so their levels are left out of the gap.", "check_against_measurements": "This method missed its check: for six elements, differences between mean shifts were 0.32 V off, where 0.25 was allowed and predicting no change gives 0.44. That supports a large change's direction, and not its size. The other quantities are unchecked. No measured shift was compared for Lu. No measured shift was compared for Pm.", "limits": "There is no silicon channel, gate metal or fixed charge, and the layer was put at the interface by hand. The potentials have no explicit long-range electrostatics. PET-MAD's energies favour large dipoles more than r²SCAN's do, so it probably exaggerates differences between layers. The slab's free faces can set its gap. The melt's height is fixed by an assumed volume for each oxide, which the added thickness mostly repeats.", "note": "This is one small glass. Its step scatters from glass to glass by 0.6 to 1.2 V, depending on the layer, so only the mean of many is a prediction. A state's shares are as our DFT code divides it among the atoms, and another division would give other shares.", "caution": "Some of these results are doubtful; see the notes after them.", "zero_of_the_shifts": "The blank only adds HfO₂ to HfO₂, which should shift nothing, yet its vacuum step lies 0.26 ± 0.05 V from that of the stack with no layer, for an unknown cause. So the zero of these shifts is unsure by about that much, and those from the blank were mostly more negative than the measured ones.", "threshold_shift_of_all_cells_V": {"mean": -0.465, "standard_error": 0.071, "cells": 128, "mean_from_the_stack_with_no_layer": -0.201}, "r2SCAN": {"vacuum_step_hafnia_less_silica_eV": -0.302, "slab_gap_eV": 4.102, "highest_filled_state_shares": {"O": 0.95, "Si": 0.0, "Hf": 0.05, "Pm": 0.0, "Lu": 0.0}, "lowest_empty_state_shares": {"O": 0.49, "Si": 0.05, "Hf": 0.35, "Pm": 0.1, "Lu": 0.01}, "threshold_shift_V": -1.081, "largest_force_left_eV_per_angstrom": 0.101, "dopants": {"Lu": {"effective_coordination_number": 5.58, "oxygen_bond_angstrom": 2.269, "share_of_its_oxygens_on_Si": 0.27, "share_of_its_oxygens_on_Hf": 0.82}, "Pm": {"effective_coordination_number": 5.21, "oxygen_bond_angstrom": 2.368, "share_of_its_oxygens_on_Si": 0.55, "share_of_its_oxygens_on_Hf": 0.52}}, "Si_O_Si_bridges": 40, "oxygens_on_one_Si": 16, "O_O_bonds": 0}, "structure_from_the_learned_potentials": {"cell_angstrom": [10.5, 10.5, 29.0], "elements": "O O O O O O O O Si O Si O O O Si O Si O O Si O Si O O Si Si Si O O O Si O O O Si O Si O O O Si O O O O O O O O Si Si Si Si O Si O O O O Si O O Si O Si O Si O O O Si Si Hf O O Hf Hf O O O O Hf O O O O O Hf O Hf O O O O Hf O O Hf O Hf O Hf O O O O O O Hf O O O O Hf Hf Hf O Hf O O Hf O O O Hf O Hf O O O Hf Hf O O Hf O Hf O O O Hf O Hf O O Pm O Pm O O O Pm Lu O O O Pm Lu O O O Pm O Pm", "tags": "00101010110110110010100000011110010101010110100010100010111100111010101121212222121221211112112121121212221122221211212211212212212211211112121111111111111111111111", "positions_angstrom": [[5.346, 7.885, 5.374], [6.791, 5.822, 5.775], [3.066, 10.351, 9.609], [0.037, 2.566, 6.59], [7.683, 8.167, 13.751], [3.437, 4.273, 8.009], [0.634, 4.229, 11.968], [1.665, 0.792, 5.622], [2.843, 0.025, 12.501], [10.295, 2.089, 10.682], [1.586, 2.216, 6.384], [7.372, 4.894, 9.895], [9.944, 2.121, 14.527], [2.336, 8.826, 7.121], [7.13, 10.182, 9.198], [1.832, 3.502, 9.874], [7.77, 0.373, 6.223], [4.191, 5.452, 5.751], [8.163, 3.839, 12.355], [1.474, 7.513, 7.597], [5.766, 0.363, 9.799], [8.383, 5.905, 6.044], [7.542, 0.557, 7.818], [5.347, 9.317, 7.571], [9.937, 8.491, 5.834], [5.214, 8.133, 8.685], [2.143, 9.734, 5.759], [2.378, 5.72, 13.185], [2.706, 9.016, 11.762], [4.127, 8.07, 9.843], [9.278, 0.64, 14.215], [5.153, 6.782, 7.77], [8.458, 3.424, 7.91], [6.552, 10.358, 17.398], [2.932, 2.97, 8.824], [3.257, 10.234, 14.004], [5.375, 6.476, 6.173], [5.404, 6.629, 13.814], [8.534, 5.994, 7.669], [4.071, 0.876, 11.795], [9.028, 3.075, 6.412], [9.442, 0.417, 12.602], [9.933, 4.633, 9.625], [8.937, 9.77, 5.924], [0.001, 5.273, 14.172], [9.098, 7.178, 5.298], [3.725, 9.862, 5.318], [1.899, 6.135, 6.817], [8.305, 10.221, 10.241], [8.52, 4.809, 8.78], [6.984, 6.708, 13.616], [2.922, 4.879, 6.578], [5.168, 9.394, 5.942], [10.449, 7.977, 7.289], [0.678, 9.447, 16.029], [0.84, 8.941, 5.055], [6.719, 8.513, 9.292], [1.455, 8.131, 15.438], [4.625, 8.769, 15.87], [0.794, 5.666, 12.776], [6.382, 10.398, 5.509], [2.355, 1.893, 7.771], [2.666, 8.814, 10.087], [4.118, 2.321, 9.671], [0.145, 0.702, 11.469], [8.192, 1.866, 5.715], [4.295, 0.793, 10.165], [2.261, 3.598, 5.786], [1.698, 7.757, 9.247], [8.988, 4.465, 5.56], [0.338, 3.608, 10.499], [7.09, 4.742, 11.501], [3.888, 2.424, 23.52], [8.548, 9.279, 19.134], [2.6, 4.178, 23.89], [2.271, 5.962, 19.772], [1.223, 4.176, 22.42], [0.101, 9.427, 22.123], [7.881, 5.92, 21.929], [7.875, 9.422, 21.928], [9.794, 4.18, 16.416], [3.885, 9.424, 23.52], [5.942, 4.978, 17.366], [5.354, 5.926, 22.122], [5.039, 7.675, 23.941], [3.371, 6.128, 16.387], [2.627, 9.425, 21.937], [0.391, 2.385, 16.578], [9.099, 6.828, 16.639], [7.254, 1.678, 16.654], [9.202, 1.28, 17.113], [7.845, 7.673, 23.881], [6.021, 4.08, 20.222], [3.628, 3.506, 18.717], [1.222, 7.678, 22.421], [7.73, 5.658, 14.666], [2.594, 0.675, 23.891], [4.222, 7.721, 17.528], [5.205, 2.209, 17.158], [3.891, 5.924, 23.518], [6.259, 7.659, 17.801], [6.474, 4.176, 22.415], [1.546, 1.001, 12.331], [10.286, 7.677, 23.945], [5.041, 4.175, 23.942], [2.597, 7.678, 23.893], [10.31, 9.053, 17.313], [7.423, 2.467, 18.512], [9.134, 9.424, 23.512], [2.631, 5.928, 21.936], [0.103, 2.427, 22.124], [5.35, 9.427, 22.125], [1.464, 4.218, 20.346], [9.136, 2.426, 23.513], [5.522, 2.348, 19.261], [2.728, 9.634, 19.753], [5.037, 0.676, 23.944], [2.228, 2.42, 19.754], [7.844, 0.678, 23.877], [10.284, 0.676, 23.941], [8.922, 3.946, 14.177], [0.658, 2.323, 18.523], [7.847, 4.178, 23.89], [6.592, 7.564, 20.348], [6.467, 0.677, 22.412], [7.877, 2.434, 21.929], [6.544, 9.305, 19.307], [0.106, 5.928, 22.128], [10.288, 4.174, 23.943], [4.526, 8.896, 19.373], [1.22, 0.676, 22.419], [9.135, 5.924, 23.515], [1.273, 0.584, 20.289], [3.72, 1.006, 19.399], [6.47, 7.676, 22.411], [6.436, 0.687, 20.19], [7.972, 5.14, 16.816], [4.285, 3.418, 14.878], [1.974, 3.71, 16.357], [2.629, 2.423, 21.938], [6.24, 5.879, 19.335], [5.351, 2.427, 22.124], [4.072, 4.146, 16.701], [1.378, 0.477, 16.174], [0.384, 9.815, 10.733], [3.753, 3.733, 12.814], [7.384, 6.276, 12.061], [7.862, 8.816, 16.059], [4.104, 6.249, 19.079], [8.173, 5.712, 18.753], [10.018, 9.83, 14.859], [9.022, 8.472, 11.493], [0.988, 5.79, 16.178], [5.598, 4.256, 11.773], [0.972, 6.151, 18.261], [1.533, 7.813, 20.227], [9.179, 1.068, 19.492], [9.726, 7.461, 18.644], [7.78, 0.575, 14.834], [7.562, 3.352, 15.57], [2.694, 9.155, 17.773], [3.443, 7.724, 14.075], [0.172, 6.931, 12.064], [3.78, 0.339, 16.305]]}, "structure_after_r2SCAN": {"cell_angstrom": [10.5, 10.5, 29.0], "elements": "O O O O O O O O Si O Si O O O Si O Si O O Si O Si O O Si Si Si O O O Si O O O Si O Si O O O Si O O O O O O O O Si Si Si Si O Si O O O O Si O O Si O Si O Si O O O Si Si Hf O O Hf Hf O O O O Hf O O O O O Hf O Hf O O O O Hf O O Hf O Hf O Hf O O O O O O Hf O O O O Hf Hf Hf O Hf O O Hf O O O Hf O Hf O O O Hf Hf O O Hf O Hf O O O Hf O Hf O O Pm O Pm O O O Pm Lu O O O Pm Lu O O O Pm O Pm", "tags": "00101010110110110010100000011110010101010110100010100010111100111010101121212222121221211112112121121212221122221211212211212212212211211112121111111111111111111111", "positions_angstrom": [[5.346, 7.885, 5.374], [6.791, 5.822, 5.775], [3.058, 10.355, 9.584], [0.037, 2.566, 6.59], [7.666, 8.263, 13.692], [3.437, 4.273, 8.009], [0.616, 4.213, 11.917], [1.665, 0.792, 5.622], [2.781, 0.069, 12.453], [10.253, 2.06, 10.573], [1.586, 2.216, 6.384], [7.312, 4.974, 9.798], [9.808, 2.177, 14.315], [2.336, 8.826, 7.121], [7.13, 10.173, 9.194], [1.837, 3.488, 9.883], [7.77, 0.373, 6.223], [4.191, 5.452, 5.751], [8.025, 3.952, 12.196], [1.474, 7.513, 7.597], [5.766, 0.358, 9.798], [8.383, 5.905, 6.044], [7.542, 0.557, 7.818], [5.347, 9.317, 7.571], [9.937, 8.491, 5.834], [5.214, 8.133, 8.685], [2.143, 9.734, 5.759], [2.232, 5.877, 13.034], [2.684, 9.03, 11.749], [4.112, 8.089, 9.83], [9.164, 0.678, 14.055], [5.153, 6.782, 7.77], [8.458, 3.424, 7.91], [6.335, 10.373, 17.105], [2.932, 2.97, 8.824], [3.121, 10.277, 13.968], [5.375, 6.476, 6.173], [5.285, 6.866, 13.604], [8.534, 5.994, 7.669], [4.032, 0.888, 11.772], [9.028, 3.075, 6.412], [9.391, 0.365, 12.469], [9.93, 4.618, 9.6], [8.937, 9.77, 5.924], [-0.178, 5.39, 13.974], [9.098, 7.178, 5.298], [3.725, 9.862, 5.318], [1.899, 6.135, 6.817], [8.318, 10.209, 10.211], [8.52, 4.809, 8.78], [6.869, 6.863, 13.487], [2.922, 4.879, 6.578], [5.168, 9.394, 5.942], [10.449, 7.977, 7.289], [0.607, 9.491, 15.9], [0.84, 8.941, 5.055], [6.712, 8.509, 9.29], [1.296, 8.166, 15.216], [4.429, 8.796, 15.697], [0.656, 5.731, 12.602], [6.382, 10.398, 5.509], [2.355, 1.893, 7.771], [2.633, 8.825, 10.073], [4.125, 2.315, 9.648], [0.094, 0.651, 11.339], [8.192, 1.866, 5.715], [4.29, 0.788, 10.156], [2.261, 3.598, 5.786], [1.717, 7.727, 9.228], [8.988, 4.465, 5.56], [0.316, 3.57, 10.458], [6.968, 4.902, 11.388], [3.61, 2.392, 23.222], [8.322, 9.311, 18.787], [2.321, 4.145, 23.592], [2.067, 5.919, 19.502], [0.944, 4.144, 22.122], [-0.178, 9.394, 21.826], [7.602, 5.887, 21.631], [7.596, 9.389, 21.631], [9.608, 4.243, 16.172], [3.607, 9.392, 23.223], [5.752, 4.986, 17.151], [5.075, 5.893, 21.824], [4.761, 7.642, 23.643], [3.193, 6.165, 16.107], [2.348, 9.392, 21.639], [0.212, 2.449, 16.35], [8.923, 6.91, 16.465], [7.017, 1.709, 16.364], [8.988, 1.285, 16.835], [7.566, 7.641, 23.584], [5.799, 4.053, 19.953], [3.413, 3.506, 18.485], [0.944, 7.645, 22.124], [7.545, 5.725, 14.482], [2.316, 0.642, 23.594], [4.053, 7.707, 17.292], [4.968, 2.21, 16.85], [3.612, 5.892, 23.22], [6.094, 7.656, 17.545], [6.196, 4.144, 22.117], [1.473, 1.0, 12.211], [10.007, 7.645, 23.647], [4.763, 4.143, 23.644], [2.318, 7.645, 23.595], [10.198, 9.086, 17.157], [7.195, 2.441, 18.242], [8.855, 9.392, 23.215], [2.352, 5.896, 21.638], [-0.175, 2.394, 21.826], [5.071, 9.394, 21.827], [1.224, 4.198, 20.057], [8.857, 2.393, 23.216], [5.293, 2.343, 18.987], [2.462, 9.608, 19.465], [4.758, 0.644, 23.646], [1.976, 2.403, 19.47], [7.565, 0.645, 23.58], [10.005, 0.643, 23.644], [8.764, 4.016, 14.014], [0.358, 2.357, 18.301], [7.568, 4.146, 23.593], [6.335, 7.58, 20.072], [6.188, 0.644, 22.114], [7.599, 2.401, 21.632], [6.324, 9.306, 19.028], [-0.172, 5.895, 21.831], [10.01, 4.142, 23.646], [4.295, 8.929, 19.066], [0.942, 0.644, 22.122], [8.857, 5.891, 23.218], [1.012, 0.552, 19.982], [3.436, 0.972, 19.004], [6.191, 7.644, 22.114], [6.159, 0.677, 19.902], [7.791, 5.222, 16.599], [4.104, 3.596, 14.596], [1.791, 3.733, 16.145], [2.35, 2.39, 21.64], [6.052, 5.868, 19.1], [5.072, 2.394, 21.826], [3.878, 4.178, 16.447], [1.274, 0.538, 16.047], [0.378, 9.746, 10.65], [3.59, 3.996, 12.58], [7.303, 6.442, 11.927], [7.901, 8.966, 15.983], [3.906, 6.238, 18.843], [7.992, 5.729, 18.547], [9.904, 9.904, 14.764], [8.938, 8.515, 11.536], [0.855, 5.87, 15.92], [5.453, 4.484, 11.622], [0.788, 6.13, 17.992], [1.254, 7.774, 19.932], [8.96, 1.069, 19.108], [9.588, 7.461, 18.475], [7.645, 0.609, 14.606], [7.383, 3.41, 15.36], [2.433, 9.097, 17.503], [3.312, 7.836, 13.952], [0.011, 6.907, 11.779], [3.621, 0.299, 16.237]]}, "notes_on_the_results": {"known_limit": "Where our DFT code holds a lanthanide's 4f shell in the core, it uses pslibrary's PAW files with an added f projector. That projector was set by agreement with VASP, so a repeat in VASP isn't wholly independent. "}, "run_times": ["melt and quench of 2 cells with the learned potential PET-MAD, 64 runs (164 atoms): 3,929 to 6,379 s each on 4 vCPUs (AMD EPYC).", "r²SCAN relaxation in our DFT code, 128 runs (164 atoms): 197 to 1,053 s each on 16 vCPUs (AMD EPYC, Intel Xeon).", "HSE06 single point in our DFT code, 4 runs (164 atoms): 778 to 956 s each on 16 vCPUs (AMD EPYC, Intel Xeon)."]}